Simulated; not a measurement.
{"formula": "ZnSnP2", "space_group": "I-42d", "property": "a first look at the mean thermal expansion and, from orthorhombic up, each axis's", "method": {"name": "quasi-harmonic phonons in a learned potential, starting from the crystal as relaxed in r²SCAN", "program": "the learned potential PET-OMat", "settings": {"potential": "PET-OMat"}, "run_in": "PET-OMat", "by_quantity": ["bulk modulus: PET-OMat, Reuss's bound at 300 K, on a structure that the potential relaxed and DFT didn't", "Grüneisen parameter: PET-OMat, quasi-harmonic to first order, on a structure that the potential relaxed and DFT didn't, at 300 K", "heat capacity: PET-OMat, quasi-harmonic to first order, at constant pressure, on a structure that the potential relaxed and DFT didn't, at 300 K", "linear thermal expansion: PET-OMat, quasi-harmonic to first order, on a structure that the potential relaxed and DFT didn't, at 300 K; a mean over directions", "mean linear thermal expansion: PET-OMat, quasi-harmonic to first order, on a structure that the potential relaxed and DFT didn't; a mean over directions"], "in_general": "The potential, not DFT, relaxes the crystal, whose phonons are calculated with it pulled and pushed. Grüneisen's relation gives the expansion, at the volume of 0 K. A potential's phonons can change erratically with strain. Which axis expands most is often wrong. The potential gives the forces and stresses. Our own scripts relax the crystal and take its compliance and force constants by finite differences, phonopy interpolates those, and the scripts sum over the modes.", "caveats": ["This first-order formula was chosen here over the full quasi-harmonic one because it matched measured expansions better, and this crystal may have been among those compared."]}, "caution": "Some of these results are doubtful; see the notes after them.", "structure": {"cell": {"a": 5.651, "c": 11.324}, "sites": [["Zn", "4a", 0, 0, 0], ["Sn", "4b", 0, 0, 0.5], ["P", "8d", 0.2283, 0.25, 0.125]], "relaxed_in": "r²SCAN", "starting_structure": "a calculated one from the Materials Project"}, "values": {"mean_linear_thermal_expansion_at_300_K_by_a_learned_potential_in_10⁻⁶/K": 7.1, "mean_linear_thermal_expansion_from_300_to_1000_K_by_a_learned_potential_in_10⁻⁶/K": 8.0, "mean_Grüneisen_parameter_at_300_K_by_a_learned_potential": 0.84, "thermal_pressure_coefficient_at_300_K_by_a_learned_potential_in_MPa/K": 1.34, "Reuss_bulk_modulus_at_300_K_by_a_learned_potential_in_GPa": "61.7 (and 63.8 at 0 K without vibrations)", "heat_capacity_at_constant_pressure_at_300_K_by_a_learned_potential_in_J/(K·mol_of_atoms)": 22.7, "thermal_expansion_along_a_at_300_K_by_a_learned_potential_in_10⁻⁶/K": 7.2, "thermal_expansion_along_b_at_300_K_by_a_learned_potential_in_10⁻⁶/K": 7.2, "thermal_expansion_along_c_at_300_K_by_a_learned_potential_in_10⁻⁶/K": 6.9}, "notes_on_the_results": {"notes": ["Thermal expansion, quasi-harmonic to first order, in the learned potential PET-OMat, which learned PBE. The potential itself relaxed the crystal, to 23.22 Å³ per atom, and every value here is for that structure, which DFT didn't relax. The phonons are on a dense mesh, with the crystal pulled and pushed a little. The axes are those of its cell in I-42d, with a = 5.70 and c = 11.43 Å. The values along them are very unsure: the length of our pulls alone can part two equivalent directions by 10 × 10⁻⁶/K, as it did when hcp Zr was treated as orthorhombic. It leaves out electrons, spins, defects, melting and other changes of phase, and any anharmonicity beyond the modes' shift with strain.", "At 300 K the mean linear coefficient is 7.1 × 10⁻⁶/K: 7.2 across c and 6.9 along c. The mean coefficient is 2.5 at 100 K, 5.9 at 200 K, 7.6 at 400 K, 7.9 at 500 K, 8.1 at 700 K, 8.2 at 1000 K and 8.3 at 1300 K, and averages 8.0 from 300 to 1000 K. The modes and the stiffness are kept as at 0 K, so a real crystal's coefficient usually rises further when hot.", "At 300 K the coefficient is the mean Grüneisen parameter, 0.84, times the heat capacity, 1.60 J/(K cm³), over three times the bulk modulus, 62.5 GPa by Reuss's bound, all at the volume that zero-point motion gives at 0 K. The first two multiply to the thermal pressure coefficient, by which the pressure rises at fixed volume: 1.34 MPa/K.", "The lower half of the modes, at 107 cm⁻¹ on average and with 43% of their kinetic energy on Zn, have a Grüneisen parameter of 0.33, and add 1.5 × 10⁻⁶/K to the mean coefficient. For the upper half (312 cm⁻¹, 86% on P) those are 1.43 and 5.6.", "If the cell were held, the thermal pressure would grow by 1.34 across c and 1.35 along c, in MPa/K. The compliances that turn that into strain, at the volume of 0 K, are S₁₁ + S₁₂ = 10.2, S₁₃ = −4.74 and S₃₃ = 14.6 per TPa.", "Zero-point motion changes the static crystal's volume by +0.51%, and warming to 300 K by a further +0.35%. That takes the bulk modulus from the static crystal's 63.8 GPa to 61.7. The heat capacity at 300 K is 22.5 J/(K·mol of atoms) at constant volume, and 22.7 at constant pressure."], "on_the_method": {"caveats": ["The phonons are on a dense mesh, with the crystal pulled and pushed a little. The axes are those of its cell in I-42d, with a = 5.70 and c = 11.43 Å. The values along them are very unsure: the length of our pulls alone can part two equivalent directions by 10 × 10⁻⁶/K, as it did when hcp Zr was treated as orthorhombic. It leaves out electrons, spins, defects, melting and other changes of phase, and any anharmonicity beyond the modes' shift with strain."]}}, "run_times": {"this_calculation": ["The learned potential PET-OMat, relaxation (8 atoms): 10 s on 4 vCPUs (AMD EPYC).", "The learned potential PET-OMat, relaxation, and quasi-harmonic phonons in supercells (8-atom unit cell): 1.9 min on 4 vCPUs (AMD EPYC).", "Together these used 8.4 vCPU-minutes."]}}